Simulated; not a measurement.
{"property": "capture of carriers at a defect's level", "host": "wurtzite GaN", "formula": "GaN", "space_group": "P6_3mc", "defect": "Fe on a site of Ga next to an interstitial F", "symbol": "Fe_Ga–F_i", "level": "(0/-1)", "series": ["Capture at the levels of Fe_Ga–F_i in wurtzite GaN", "Capture at the (0/-1) level of Fe_Ga in wurtzite GaN, alone and with a neighbouring defect", "Capture at the (0/-1) level of F_i in wurtzite GaN, alone and with a neighbouring defect"], "method": "Every value is calculated by DFT, and not measured, in our plane-wave PAW DFT code. Each is under its method's name: the screened hybrid HSE06; DD-r²SCAN, which is r²SCAN with a share of 1/ε∞ = 0.184 of unscreened exact exchange; the middle-range hybrid HISS; or plain r²SCAN, whose gap is too narrow. The cell has 156 sites, on r²SCAN's lattice, with one mean-value k-point and smooth cutoffs centred on 510 eV (HSE06 and HISS) and 570 eV (DD-r²SCAN and r²SCAN). Each charge's start came from a search of many sites, shapes and spins in r²SCAN and HSE06, on an earlier build. HSE06 relaxed those starts. To find two states that a downhill path joins, one charge's structure is then given the other charge and relaxed. Each method relaxed both states at those spins, and followed each along the line through the minima, with closed shells kept unpolarised. Lower electronic states were searched for at both minima's structures, and not at the other points. The points take a looser SCF tolerance than the default, which moved a test's energy by under 0.2 meV. Where the carrier leaves its orbital on the defect, the difference of the two curves is extended as a straight line. Levels have Kumagai and Oba's correction (Phys. Rev. B 89, 195205), and count from that method's own band edges. The ions beyond the cell are added, as a second vibration that a point charge displaces, to the relaxation energies, Huang–Rhys factors, light, barriers and cross-sections. Cross-sections follow Alkauskas, Yan and Van de Walle (Phys. Rev. B 90, 075202), on each method's anharmonic curves. All take HSE06's electron–phonon coupling with the bands within 26 meV of the edge, uncorrected for the cell's charge, and a point charge's Sommerfeld factor at HSE06's harmonic mean mass. That analysis is by our own code. There is no spin–orbit coupling, dispersion term, vibrational entropy or narrowing of the gap by vibrations.", "lab_check": {"result": "This kind missed most of the marks that were set before it was compared with measurements. Only its levels passed. The figures are HSE06's, mostly for Si, Ge and GaN, and no gate oxide or silicon nitride was checked.", "levels": "Passed in HSE06 and DD-r²SCAN, and missed in the other two. 55 of 57 were found, and missed by 0.13 eV on average (10% of the gap), and by up to 0.67. DD-r²SCAN's missed by 0.13, HISS's by 0.18 and r²SCAN's by 0.28. Differences within a host missed by 0.14 eV, which is 90% of their mean size, though those over 0.2 eV had the right sign in 93% of pairs. The only three in oxides (Ga₂O₃ and ZnO) were all about 0.4 eV too shallow (34 to 71% of their depth). HSE06's gaps of GaN and AlN are 8% too narrow, and the other hybrids' 5 to 16% too wide. Oxides' gaps may be further off.", "relaxation_energies": "Missed. 20 were too large by 0.17 eV on average (53% of the measured mean), as an offset and not a factor, and the other hybrids' were larger still. In GaN about 0.07 eV of that comes from how the measured ones are defined. Changes within a host were good to 28%, and those over 0.1 eV had the right sign in 96% of pairs. Ten phonon energies were 37% too low, largely as they leave out the ions beyond the cell.", "light": "Missed. All 16 energies were too low, by 0.45 eV on average (17%; DD-r²SCAN's missed by 12% and HISS's by 11%) and by up to 1.3 in ZnO, though changes over 0.2 eV within a host all had the right sign. Ten widths in GaN were within 11% on average, but their order was unreliable.", "cross_sections": "Missed badly. 30 of 44 got a value. The 16 that release under three times their relaxation energy were off by a median factor of 10, and by up to 10⁵. The other 14 were off by a median factor of about 6,000, and by up to 10¹⁰ or more, nearly all too low, as were all 7 at attractive centres.", "barriers": "Missed. The cross-sections' own had a value for only 11, which missed by 0.02 eV on average, or as much as their size. Of the 16 classical barriers on the curves, 8 were under 0.1 eV, and the rest were 0.12 to 2.3 eV. So a high barrier or a small cross-section here doesn't show that the real capture is slow."}, "known_error": "A random sample, of 69 levels of 25 defects, was repeated in HSE06 in a cell about twice as large, at one k-point. In gaps over 2 eV the levels moved by 0.3% of the gap on average, the relaxation energies by 1.5% of their mean and the barriers by 5% of theirs. In narrower gaps those were 1.3%, 7% and 27%, the last mostly in a few cases. Cross-sections typically moved under twofold, but at worst by over 10⁵ (in Ge). By the later, fuller set of those repeats, about one in nine distances between the minima, and one in seven Huang–Rhys factors, moved by 10% or more. Searching 26 crossings in all coordinates changed their barriers by about 20% of their mean, and lowered 5 by over 0.1 eV. In a small cell, VASP's HSE06 repeated 172 sums of the two relaxation energies to 0.3% of their mean in the wider gaps, and to 0.5% in the narrower. In one more it ended in another electronic state, and was 55% higher. A barrier that rests on an extended curve is rough. Searching 61 defects again, with three times the random moves, found a lower state at 7 of their 183 stable charges (4%).", "definitions": "Q is the mass-weighted distance along the straight line from the higher charge's minimum (x = 0) to the lower's (x = 1). A charge's relaxation energy is its energy at the other's structure above its own minimum. Its phonon energy is from the cell's curvature along Q about that minimum, and its Huang–Rhys factor counts the phonons in its relaxation. A barrier on the curves is the least classical energy at which the two states meet, with the carrier at its band's edge. Tunnelling or a crossing off the line can make a real activation energy far lower, and a repulsive centre's field adds to it. Marcus's is (released − λ)²/4λ, for the mean relaxation energy λ, where the two are within twofold. A capture is inverted if it releases more than the final charge's relaxation energy. Light's energies are vertical ones, between the level and that band's edge. They're given where they lie in the gap and both charges keep the carrier on the defect, and don't show that it glows. A width is at half height, for a Gaussian. It takes one vibration along the line for all those in the cell, and so is narrower than they would give wherever soft and stiff ones both take part. A cross-section is for direct capture by many phonons alone, into one final structure, and is the coefficient over √(3kT/m), with the density-of-states mass. It leaves out capture through excited or hydrogen-like states, other vibrations, Auger capture and light, so a real one can be far larger. The carrier is taken to be in its band, though many oxides trap holes by themselves. A host's atom between the sites, with an empty site beside it, has sometimes just swung aside by about 1 Å, with its bonds whole. A small v is a vacancy.", "notes_with_values_in_HSE06_unless_they_name_another_method": ["Some of these results are doubtful; see the notes after them."], "band_gap_eV": {"HSE06": 3.21, "DD-r²SCAN": 3.69, "HISS": 4.06, "r²SCAN": 2.36}, "level_above_valence_band_eV": {"HSE06": 0.93, "DD-r²SCAN": 1.05, "HISS": 0.9, "r²SCAN": 0.98}, "distance_between_the_minima_u½Å": {"HSE06": 1.25, "DD-r²SCAN": 1.22, "HISS": 1.24, "r²SCAN": 1.24}, "longest_move_of_an_atom_Å": {"HSE06": 0.14, "DD-r²SCAN": 0.13, "HISS": 0.14, "r²SCAN": 0.14}, "part_of_each_relaxation_energy_from_ions_beyond_the_cell_eV": 0.14, "states": [{"charge": 0, "net_spin_μB": 4, "structure_in_HSE06": "One Fe lies on a 4-fold site of Ga, with 1 F at 1.80 Å and 4 N at 1.88 to 2.00 Å. One F lies between the sites, with 1 Fe at 1.80 Å, 4 Ga at 2.04 to 2.58 Å and 6 N at 2.26 to 2.46 Å. Those two atoms are 1.80 Å apart.", "relaxation_energy_eV": {"HSE06": 0.58, "DD-r²SCAN": 0.56, "HISS": 0.59, "r²SCAN": 0.57}, "phonon_energy_meV": {"HSE06": 52, "DD-r²SCAN": 52, "HISS": 53, "r²SCAN": 52}, "Huang_Rhys_factor": {"HSE06": 10.0, "DD-r²SCAN": 9.6, "HISS": 10.0, "r²SCAN": 9.8}}, {"charge": -1, "net_spin_μB": 5, "structure_in_HSE06": "One Fe lies on a 4-fold site of Ga, with 1 F at 1.95 Å and 4 N at 1.99 to 2.06 Å. One F lies between the sites, with 1 Fe at 1.95 Å, 4 Ga at 1.99 to 2.57 Å and 6 N at 2.31 to 2.43 Å. Those two atoms are 1.95 Å apart.", "relaxation_energy_eV": {"HSE06": 0.69, "DD-r²SCAN": 0.67, "HISS": 0.73, "r²SCAN": 0.64}, "phonon_energy_meV": {"HSE06": 52, "DD-r²SCAN": 52, "HISS": 54, "r²SCAN": 50}, "Huang_Rhys_factor": {"HSE06": 12.0, "DD-r²SCAN": 12.0, "HISS": 12.0, "r²SCAN": 12.0}}], "electron_capture": {"reaction": "Fe_Ga–F_i(0) + e⁻ → Fe_Ga–F_i(-1)", "centre": "neutral", "energy_released_eV": {"HSE06": 2.28, "DD-r²SCAN": 2.64, "HISS": 3.16, "r²SCAN": 1.38}, "Marcus's_barrier_eV": {"HSE06": 1.06, "DD-r²SCAN": 1.68, "HISS": 2.37, "r²SCAN": 0.25}, "emitted_light_eV": {"HSE06": 1.59, "DD-r²SCAN": 1.97, "HISS": 2.43, "r²SCAN": 0.74}, "its_width_at_0_K_eV": {"HSE06": 0.51, "DD-r²SCAN": 0.5, "HISS": 0.53, "r²SCAN": 0.48}, "absorbed_light_that_frees_the_carrier_eV": {"HSE06": 2.87, "DD-r²SCAN": 3.2, "HISS": 3.75, "r²SCAN": 1.95}, "doubts_on_the_cross_section": "In HSE06 the capture releases over three times its relaxation energy, where one vibration gives far too little, and other routes usually take over.", "direct_multiphonon_cross_section_at_300_K_cm²": {"HSE06": 1.4e-21, "DD-r²SCAN": 2.6e-24, "HISS": "under 1e-24", "r²SCAN": 2.6e-17}, "in_HSE06": {"coupling_eV_per_u½Å": 0.026, "coupling_taken_at": "Fe_Ga–F_i(-1)", "Sommerfeld_factor_at_300_K": 1.0, "coefficient_at_300_K_cm³_per_s": 3.6e-14, "cross_section_cm²": {"150 K": 4.6e-22, "450 K": 7.1e-21}, "its_activation_energy_near_300_K_eV": 0.08}}, "hole_capture": {"reaction": "Fe_Ga–F_i(-1) + h⁺ → Fe_Ga–F_i(0)", "centre": "attractive", "energy_released_eV": {"HSE06": 0.93, "DD-r²SCAN": 1.05, "HISS": 0.9, "r²SCAN": 0.98}, "barrier_rests_on_an_extended_curve_in": "HSE06, DD-r²SCAN, HISS and r²SCAN", "barrier_on_the_curves_eV": {"HSE06": 0.06, "HISS": 0.05, "r²SCAN": 0.09}, "Marcus's_barrier_eV": {"HSE06": 0.03, "DD-r²SCAN": 0.08, "HISS": 0.02, "r²SCAN": 0.06}, "emitted_light_eV": {"HSE06": 0.35, "DD-r²SCAN": 0.49, "HISS": 0.31, "r²SCAN": 0.41}, "absorbed_light_that_frees_the_carrier_eV": {"HSE06": 1.62, "DD-r²SCAN": 1.72, "HISS": 1.63, "r²SCAN": 1.62}, "doubts_on_the_cross_section": "A value over 3.2e-14 cm² passes what s-wave scattering allows at 300 K, so it only shows that the capture is very fast.", "direct_multiphonon_cross_section_at_300_K_cm²": {"HSE06": 8.4e-14, "DD-r²SCAN": 2.2e-14, "HISS": 1e-13, "r²SCAN": 5.3e-14}, "its_range_among_the_hybrids_in_decades": 0.7, "in_HSE06": {"coupling_eV_per_u½Å": 0.064, "coupling_taken_at": "Fe_Ga–F_i(0)", "Sommerfeld_factor_at_300_K": 12.0, "coefficient_at_300_K_cm³_per_s": 8.4e-07, "cross_section_cm²": {"150 K": 1.4e-13, "450 K": 6.8e-14}, "its_activation_energy_near_300_K_eV": -0.01}}, "agreement_between_methods": {"the_level_lies": {"in the gap's lower half": "HSE06, DD-r²SCAN, HISS and r²SCAN"}, "the_lower_barrier_on_the_curves_is": {"the hole's": "HSE06, DD-r²SCAN, HISS and r²SCAN"}, "the_electron's_capture_is": {"inverted": "HSE06, DD-r²SCAN, HISS and r²SCAN"}, "the_hole's_capture_is": {"inverted": "HSE06, DD-r²SCAN, HISS and r²SCAN"}, "range_of_λ_among_the_hybrids_as_percent_of_its_mean": 8}, "atoms_in_HSE06": {"orbital_that_takes_the_carrier": "By Löwdin's projections at x = 0.5 and one k-point, which can make like atoms differ, it has 25% on N1 (mostly p), 24% on Fe1 (mostly d), 10% on N4 (mostly p), 9% on N2 (mostly p), 8% on N3 (mostly p) and 8% on F1 (mostly p), and 2% on the half of the atoms that is furthest from the defect.", "bonds_and_near_distances_that_change_most_Å_from_0_to_-1": ["Fe1–F1 1.804 → 1.947", "N1–Fe1 1.878 → 1.985", "N1–Ga5 2.003 → 1.936", "N1–Ga4 2.002 → 1.936", "Ga3–N1 2.011 → 1.946", "Ga2–F1 2.047 → 1.991"], "columns": "atom | place at x = 0, in Å from the defect's middle | move to x = 1, in Å | moments at x = 0 and 1, in μB | Bader charges likewise", "nearest_atoms": ["Fe1 | 0.00 0.83 -0.35 | 0.00 0.03 -0.03 | 3.43 4.08 | 1.69 1.69", "F1 | 0.00 -0.83 0.35 | 0.00 -0.10 0.04 | 0.02 0.08 | -0.77 -0.84", "N1 | 0.00 2.60 -0.97 | 0.00 0.13 -0.04 | -0.01 0.12 | -1.54 -1.69", "N2 | -1.67 0.01 -1.09 | -0.02 -0.04 0.00 | 0.12 0.14 | -1.58 -1.67", "N3 | 1.67 0.01 -1.09 | 0.02 -0.04 0.00 | 0.12 0.14 | -1.58 -1.67", "N4 | 0.00 1.01 1.65 | 0.00 -0.03 0.03 | 0.10 0.14 | -1.55 -1.64", "N5 | 1.66 -1.92 1.62 | 0.02 -0.02 0.02 | 0.00 0.00 | -1.65 -1.66", "N6 | -1.66 -1.92 1.62 | -0.02 -0.02 0.02 | 0.00 0.00 | -1.65 -1.66", "N7 | 0.00 -2.85 -1.06 | 0.00 -0.02 -0.02 | 0.00 0.00 | -1.68 -1.68", "Ga3 | 0.00 2.67 -2.98 | 0.00 0.03 0.02 | 0.01 0.02 | 1.69 1.69", "Ga4 | -1.61 3.61 -0.35 | 0.02 0.02 -0.02 | 0.01 0.02 | 1.69 1.69", "Ga5 | 1.61 3.62 -0.35 | -0.02 0.02 -0.02 | 0.01 0.02 | 1.69 1.69"]}, "curves_in_HSE06": {"columns": "x | Q in u½Å | the cell's energy in eV above its own minimum, of Fe_Ga–F_i(0) | of Fe_Ga–F_i(-1). Brackets mark a point that the curve leaves out, as one charge's electrons are changing their state there or before it, and a dash one that wasn't obtained.", "points": ["-1.93 | -2.42 | 2.639 | (5.666)", "-1.48 | -1.86 | 1.432 | 3.920", "-1.02 | -1.28 | 0.629 | 2.474", "-0.54 | -0.67 | 0.161 | 1.361", "0.00 | 0.00 | 0.000 | 0.548", "0.25 | 0.31 | 0.031 | 0.302", "0.50 | 0.63 | 0.119 | 0.131", "0.75 | 0.94 | 0.258 | 0.032", "1.00 | 1.25 | 0.440 | 0.000", "1.52 | 1.91 | (0.878) | 0.131", "2.12 | 2.66 | – | 0.585", "2.75 | 3.46 | – | 1.385", "3.44 | 4.32 | – | 2.584"]}, "host_crystal": {"primitive_cell_Å": ["3.1839 0.0000 0.0000", "-1.5920 2.7574 0.0000", "0.0000 0.0000 5.1846"], "supercell_matrix": [[3, -1, 1], [-2, -3, 2], [1, -2, -2]], "nearest_image_Å": 12.6, "means_over_directions_in_r²SCAN": {"optical_permittivity": 5.43, "static_permittivity": 9.95, "mean_longitudinal_optical_phonon_meV": 91}, "masses_of_one_band_and_valley_in_HSE06": {"electron": {"density_of_states": 0.2, "harmonic_mean": 0.2}, "hole": {"density_of_states": 1.4, "harmonic_mean": 0.51}}}, "notes_on_the_results": {"notes_with_values_in_HSE06_unless_they_name_another_method": ["The search for starts, in HSE06 or r²SCAN, met a state well under its own lowest Fe_Ga–F_i(0), at this charge or another, in which the host had rearranged further or another defect had formed. That state wasn't taken as a start."]}, "run_times": ["HSE06 relaxation and search for lower electronic states in our DFT code, 3 runs (157 atoms): 37 to 47 s each on one H100.", "HSE06 in our DFT code: both charges' relaxations, the points of both curves, and the searches for lower electronic states (157 atoms): 244 s on one H100.", "HSE06 relaxation of the perfect supercell, and band edges in the primitive cell, in our DFT code (156 atoms): 16 s on one H200.", "HSE06 electron–phonon couplings with the band edges in our DFT code (157 atoms): 187 s on one H100.", "DD-r²SCAN in our DFT code: both charges' relaxations, the points of both curves, and the searches for lower electronic states (157 atoms): 325 s on one H100.", "DD-r²SCAN relaxation of the perfect supercell, and band edges in the primitive cell, in our DFT code (156 atoms): 23 s on one H200.", "HISS in our DFT code: both charges' relaxations, the points of both curves, and the searches for lower electronic states (157 atoms): 334 s on one H100.", "HISS relaxation of the perfect supercell, and band edges in the primitive cell, in our DFT code (156 atoms): 27 s on one H200.", "r²SCAN in our DFT code: both charges' relaxations, the points of both curves, and the searches for lower electronic states (157 atoms): 1,561 s on 32 vCPUs (AMD EPYC 9755).", "r²SCAN relaxation of the perfect supercell, and band edges in the primitive cell, in our DFT code (156 atoms): 24 s on 32 vCPUs (AMD EPYC)."]}